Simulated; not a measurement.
{"formula": "AgCrGeS3", "space_group": "Cmcm", "property": "refractive index and optical absorption", "method": {"name": "r²SCAN by independent particles, moved to HSE06's gap, without excitons, local fields, phonons or spin–orbit coupling", "program": "dft", "known_error": "We have no test on magnets, and in our tests on 54 other crystals with direct gaps over 1.2 eV, it missed the refractive index measured below the gap by 3% on average."}, "notes": ["In a magnet one shift for all transitions is crude, and those within an ion's own shell, which colour many such crystals, are missing.", "HSE06 can open a false gap in a magnetic chalcogenide, pnictide or intermetallic compound of V, Cr, Fe, Co or Ni that is really a metal, or make a real gap far too wide: in one of our tests three times the measured one.", "The onsets share the error of HSE06's gap. In our tests on 44 magnetic insulators of 3d metals, HSE06 missed the measured gap, mostly an edge of absorption, by 0.7 eV on average, and was usually too wide.", "Coordinates of k are in the reciprocal axes of the conventional cell.", "The remaining notes are on the crystal's structure and ground state.", "r²SCAN can choose the wrong magnetic order, or give one to a crystal that really has none."], "caution": "Some of these results are doubtful; see the notes after them.", "structure": {"cell": {"a": 3.492, "b": 14.06, "c": 9.545}, "sites": [["Ag", "4c", 0, 0.3126, 0.25], ["Cr", "4a", 0, 0, 0], ["Ge", "4c", 0, 0.6582, 0.25], ["S", "4c", 0, 0.0411, 0.25], ["S", "8f", 0, 0.3838, 0.0173]], "relaxed_in": "r²SCAN", "starting_structure": "a calculated one from the Open Quantum Materials Database"}, "values": {"refractive_index_at_long_wavelengths": 3.19, "electronic_permittivity": 10.1, "refractive_index_at_589_nm": 3.78, "refractive_index_at_589_nm_by_polarisation": {"along a": 3.68, "along b": 3.76, "along c": 3.92}, "birefringence_at_long_wavelengths": 0.098, "birefringence_at_589_nm": 0.244, "abbe_number": null, "onset_of_direct_absorption_at_1_per_μm_eV": 1.8, "onset_above_band_gap_eV": 0.37, "onset_of_direct_absorption_at_10_per_μm_eV": 1.98, "direct_absorption_at_589_nm_per_μm": 12, "efficiency_of_an_ideal_solar_cell_0.5_μm_thick_by_direct_absorption_percent": 20.2}, "ground_state": {"method": "r²SCAN", "program": "dft", "energy_above_hull_meV_per_atom": 70, "magnetic_order": "antiferromagnetic"}, "notes_on_the_results": {"notes": ["Every transition is moved up by 0.66 eV, which makes the least direct gap 1.80 eV, as in HSE06. The band gap in HSE06 is 1.43 eV, and without phonons nothing is absorbed between the two.", "The transition across r²SCAN's least direct gap, at a point near k = (0.47, 0.47, 0.44), is weak: its Kane energy 2|p|²/m is 0.17 eV, as a mean over polarisations (0.36 along a, 0.15 along b and 0.00 along c). The first transition at that point whose mean Kane energy is 1 eV or more lies 1.74 eV higher.", "The polarisations' onsets lie close together: their spread, from where one reaches 1 per μm to where all do, is 0.07 eV.", "Up to 9 eV, the mean ε₂, smoothed by 0.1 eV, has peaks of 12 at 3.7 eV and 11 at 5.5 eV.", "Light of 589 nm lies above the direct gap, so the index there is the real part of a complex one, which we haven't tested and which can change fast with the wavelength. The mean index rises by 0.1181 from 656 to 486 nm, for an Abbe number of 23.6, which doesn't count, since the crystal absorbs at or near those wavelengths.", "Sunlight (AM1.5G) offers 31.5 mA/cm² above the band gap of 1.43 eV, of which a film 500 nm thick on a mirror, with no reflection at its front, absorbs 19.6 by direct transitions. With only the radiative loss of a perfect absorber with that gap, a film's efficiency would be 20.2%. With so indirect a gap a real film also absorbs with a phonon's help, as silicon does, and could be far more efficient.", "The remaining notes are on the crystal's structure and ground state.", "In rougher runs, whose k-points may differ, another magnetic order lies only 2.2 meV per Cr above the one that is given, and has a gap in r²SCAN that is about 0.4 eV narrower.", "Without a U, the gap in r²SCAN of a compound with moments on an open d shell can be several times too narrow."]}, "run_times": {"this_property": ["HSE06 single point with band energies (12 atoms, 48 k-points, bands at 9 k-points, spin-polarised): 37 s on 16 vCPUs (AMD EPYC).", "r²SCAN single point with independent-particle optics (12 atoms, 180 k-points, 90-point k-mesh for the optics, 121 bands, k·p interpolation between the k-points, spin-polarised): 45 s on 16 vCPUs (AMD EPYC).", "r²SCAN single point with independent-particle optics (12 atoms, 180 k-points, 1 k-point for the optics, 28 empty bands, spin-polarised): 34 s on 16 vCPUs (AMD EPYC).", "Together these used 31 vCPU-minutes."]}}